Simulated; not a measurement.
{"formula": "Pd4Al3", "space_group": "R-3", "property": "relaxed structure and formation energy", "method": {"name": "r²SCAN", "program": "dft", "known_error": "On alloys and other crystals with few anions or none in our tests, it missed measured formation enthalpies by 0.05 eV per atom and volumes by 1.5% on average. Its competing phases and elements may have used any of our builds. Put on one zero, their energies agreed within 0.13 meV per atom in nine of ten, but about one magnetic run in fifty ended in another state."}, "notes": ["A learned potential took the relaxation's first steps, and DFT finished it. No distortion of lower symmetry was looked for, except any that an order of spins or orbitals brings, so the crystal may be unstable against one.", "The hull is built from a list of measured and predicted phases of these elements, in the same method. Most of those were relaxed by a learned potential and then loosely by DFT, which in a few left the potential's cell as it was.", "In our tests the cohesive energies of 22 transition metals missed by 0.4 eV per atom on average, and a compound carries its elements' errors in proportion.", "The states at the Fermi level are averaged over about 0.1 eV.", "A label such as Pd1 counts that element's sites, in the structure's order.", "The formation energy is relative to fcc Pd (ferromagnetic in r²SCAN, unlike the real metal; the moments lower that metal by about 10 meV per Pd atom) and fcc Al.", "Our list of phases has no other structure of this formula, so none was compared."], "caution": "Some of these results are doubtful; see the notes after them.", "values": {"formation_energy_eV_per_atom": -0.833, "energy_above_hull_meV_per_atom": 51, "cohesive_energy_eV_per_atom": 4.72, "band_gap_eV": 0.0, "states_at_fermi_level_per_eV_per_atom": 0.35, "unenhanced_sommerfeld_coefficient_mJ_per_K2_per_mol_of_atoms": 0.84, "density_g_per_cm3": 8.4, "volume_Å3_per_atom": 14.31, "magnetic_order": "none", "dimensions_of_bonding": 3, "is_polar": false, "nearest_neighbours_Å": {"Pd–Al": 2.59, "Pd–Pd": 2.66}, "neighbours": {"Pd1": "8 Pd (2 at 2.66 and 6 at 2.79 Å) and 6 Al at 2.93 Å", "Pd2": "6 Al at 2.59 Å and 2 Pd at 2.66 Å", "Pd3": "7 Al at 2.59 to 2.72 Å and 4 Pd (1 at 2.79, 2 at 2.90 and 1 at 2.91 Å)", "Al": "9 Pd at 2.59 to 2.93 Å and 5 Al (1 at 3.02, 2 at 3.11 and 2 at 3.18 Å)"}, "lowest_mixture_of_other_formulas": [{"formula": "Pd5Al3", "space_group": "Pbam", "share_of_atoms": 0.571, "formation_energy_eV_per_atom": -0.853, "structure_is_from": "the Materials Project"}, {"formula": "PdAl", "space_group": "P2_13", "share_of_atoms": 0.429, "formation_energy_eV_per_atom": -0.926, "structure_is_from": "the Materials Project"}], "energy_above_that_mixture_meV_per_atom": 51}, "structure": {"cell": {"a": 11.414, "c": 5.328}, "sites": [["Pd", "3a", 0, 0, 0], ["Pd", "3b", 0, 0, 0.5], ["Pd", "18f", 0.0495, 0.2504, 0.1769], ["Al", "18f", 0.0464, 0.2295, 0.6851]], "relaxed_in": "r²SCAN", "before_relaxation": {"source": "a calculated one from the Alexandria database", "space_group": "R-3", "cell": {"a": 11.518, "c": 5.376}, "sites": [["Pd", "3a", 0, 0, 0], ["Pd", "3b", 0, 0, 0.5], ["Pd", "18f", 0.0496, 0.2512, 0.1797], ["Al", "18f", 0.0461, 0.2283, 0.6887]]}}, "notes_on_the_results": {"notes": ["In a separate calculation of its elastic constants at 0 K, a strain lowered the structure's energy, so it came out mechanically unstable. These values are for it undistorted.", "The relaxed crystal is itself among the listed phases, one from Alexandria.", "No lower state came from starting with parallel spins."]}, "run_times": {"relaxation_and_ground_state": ["r²SCAN single point, 3 runs (14 atoms): from 8 s (175 k-points, light settings) to 12 s (175 k-points, spin-polarised, light settings) on 4 vCPUs, summing to 31 s.", "r²SCAN single point, 2 runs (14 atoms): 7 s (490 k-points) and 8 s (175 k-points, spin-polarised, light settings) on 16 vCPUs.", "r²SCAN relaxation (14 atoms, 224 k-points, 5 steps): 7 s on 16 vCPUs (AMD EPYC).", "r²SCAN single point with band energies (14 atoms, 256 k-points, bands at 192 k-points): 56 s on 4 vCPUs (Intel Xeon Platinum 8259CL).", "Together these used 12 vCPU-minutes."]}}